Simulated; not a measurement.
{"formula": "MgCd(NO2)4·2H2O", "space_group": "C2/c", "property": "spin–orbit splittings at the band edges", "method": {"name": "r²SCAN with spin–orbit coupling", "program": "dft", "known_error": "In our tests on 11 semiconductors with no atom heavier than tellurium, r²SCAN's split-off energies were typically 5% under the measured ones (in Carrier and Wei, arXiv:cond-mat/0403409), while its gaps are usually too narrow, and its spin splittings have had only one test against measurement (Sakano et al., arXiv:1205.3005)."}, "notes": ["The bands, and so the gap, were made self-consistent with spin–orbit coupling, with no atom moved.", "The crystal has an inversion, which with time reversal keeps every level twofold, so no band's spins are split.", "Coordinates of k are in the reciprocal axes of the conventional cell.", "The remaining notes are on the crystal's structure and ground state.", "The gap in r²SCAN is typically 20 to 30% too narrow, by our tests."], "values": {"r²SCAN_gap_without_the_coupling_eV": 3.01, "r²SCAN_gap_with_the_coupling_eV": 3.01, "valence_top_at": "Γ", "conduction_bottom_at": "near k = (1, 0.25, 0)", "valence_spin_splitting_meV": 0, "valence_spin_splitting_coefficient_α_eV_Å": 0, "conduction_spin_splitting_meV": 0, "conduction_spin_splitting_coefficient_α_eV_Å": 0}, "structure": {"cell": {"a": 11.405, "b": 6.893, "c": 12.002, "beta": 91.63}, "sites": [["Mg", "4c", 0.25, 0.25, 0], ["Cd", "4e", 0, 0.0125, 0.25], ["N", "8f", 0.0093, 0.2825, 0.9205], ["N", "8f", 0.1781, 0.3133, 0.2283], ["H", "8f", 0.1813, 0.4014, 0.4323], ["H", "8f", 0.1801, 0.3962, 0.5609], ["O", "8f", 0.078, 0.2431, 0.6398], ["O", "8f", 0.0976, 0.1777, 0.9013], ["O", "8f", 0.1224, 0.2727, 0.3131], ["O", "8f", 0.1538, 0.2032, 0.1467], ["O", "8f", 0.2153, 0.4637, 0.4989]], "relaxed_in": "r²SCAN", "starting_structure": "a measured one from the Crystallography Open Database"}, "ground_state": {"method": "r²SCAN", "program": "dft", "energy_above_hull_meV_per_atom": 99, "magnetic_order": "none"}, "notes_on_the_results": {"notes": ["Without the coupling, neither edge is a threefold level that lies clear of the other bands, so no split-off energy is given."]}, "run_times": {"this_property": ["r²SCAN+SOC single point with band energies (40 atoms, 24 k-points, with a search for the band edges over many further k-points): 21 s on 16 vCPUs (AMD EPYC)."]}}